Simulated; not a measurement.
{"formula": "ZrCoBN", "space_group": "P4/nmm", "property": "Bader charges", "method": {"name": "r²SCAN, with Bader's analysis of the density", "program": "our DFT code", "known_error": "In our tests on over 100 crystals, our DFT code's and VASP's mean charges of an element differed by 0.01 e in the median, and by about 0.3 e at most, in perchlorates, where our DFT code's match a calculation with all the electrons."}, "notes": ["A Bader charge is not an oxidation state: in a salt it's usually smaller, and in an alloy it also counts how the atoms share the space.", "Our own script averages the atoms' charges, and gives any maximum of the density on a bond between two like atoms of a non-metal or metalloid to those atoms.", "Electrons between the atoms, as in an electride, count as an atom's unless the density has a maximum there.", "The remaining notes are on the crystal's structure and ground state.", "r²SCAN puts the magnetic metals Cr, Fe and Co too low in energy beside many of their compounds, so this crystal's energy above the hull may be too high."], "values": {"mean_charges_e": {"Zr": 2.06, "Co": -0.27, "B": 0.24, "N": -2.04}, "mean_basin_volumes_Å3": {"Zr": 11.4, "Co": 10.4, "B": 6.1, "N": 12.4}}, "structure": {"origin_choice": 2, "cell": {"a": 3.355, "c": 7.178}, "sites": [["Zr", "2c", 0.25, 0.25, 0.32], ["Co", "2a", 0.75, 0.25, 0], ["B", "2c", 0.25, 0.25, 0.843], ["N", "2c", 0.25, 0.25, 0.6319]], "relaxed_in": "r²SCAN", "starting_structure": "a calculated one from the Alexandria database"}, "ground_state": {"method": "r²SCAN", "program": "our DFT code", "energy_above_hull_meV_per_atom": 78, "magnetic_order": "none"}, "run_times": {"this_property": ["Our DFT code, r²SCAN single point with Bader charges (8 atoms, 1,152 k-points): 24 s on 4 vCPUs (AMD EPYC)."]}}